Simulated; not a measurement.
{"series": "Ions by the loss of CO from Fe(CO)4X, in the gas", "what_changes": "the ligand X", "about": "These values are gathered from the members' own records, and the series may have further members that aren't given here. A pair of members is compared in the methods that have both. The methods disagree on it if two put it in opposite orders, each by more than any stated margin, and it's otherwise too close to tell if one is within that margin. Signs are counted likewise. A percentage is null where the mean size is within the margin. Agreement between methods doesn't show that they're right.", "quantities": [{"quantity": "the threshold at 0 K of dissociative ionisation, in eV", "methods_and_checks": ["A threshold is the least energy that an electron has to bring for the parts at rest, with no barrier or resonance calculated, and a negative one means that the step gives out energy. Single points in PySCF, in a triple-zeta basis with diffuse functions (quadruple zeta for CCSD(T)), on ωB97X-D3(BJ) structures, with a shared spin–orbit shift and, unless the value is vertical, zero-point energy. A member may never have been made. Each ion has the lowest form that any start reached. Other isomers weren't searched for, and may lie lower. The check that follows covers only the members that are marked as within it. On 16 measured thresholds of dissociative ionisation (of halomethanes, three hydrides and three carbonyls), ωB97M-V is off by a mean of 0.25 eV (2.1%), which passes the limit of 3% that was set beforehand, as do its trends."], "members": [{"member": "e⁻ + FeH(CO)4 → FeH(CO)3⁺ + CO + 2 e⁻ (X = H)", "note": "ωB97M-V lies 0.51 eV outside the other functionals' range for this value, so the main value is unsure. In smaller compounds of transition metals where it did so, CCSD(T) usually lay towards the others.", "ωB97M-V": 8.64, "PBE0-D3(BJ)": 9.15, "r²SCAN-D4": 10.01, "B2GP-PLYP-D3(BJ)": 10.36}, {"member": "e⁻ + FeF(CO)4 → FeF(CO)3⁺ + CO + 2 e⁻ (X = F)", "note": "ωB97M-V lies 0.50 eV outside the other functionals' range for this value, so the main value is unsure. In smaller compounds of transition metals where it did so, CCSD(T) usually lay towards the others.", "ωB97M-V": 7.93, "PBE0-D3(BJ)": 8.43, "r²SCAN-D4": 9.55, "B2GP-PLYP-D3(BJ)": 9.08}, {"member": "e⁻ + FeCl(CO)4 → FeCl(CO)3⁺ + CO + 2 e⁻ (X = Cl)", "note": "ωB97M-V lies 0.52 eV outside the other functionals' range for this value, so the main value is unsure. In smaller compounds of transition metals where it did so, CCSD(T) usually lay towards the others.", "ωB97M-V": 8.26, "PBE0-D3(BJ)": 8.78, "r²SCAN-D4": 9.83, "B2GP-PLYP-D3(BJ)": 9.54}, {"member": "e⁻ + FeBr(CO)4 → FeBr(CO)3⁺ + CO + 2 e⁻ (X = Br)", "note": "ωB97M-V lies 0.52 eV outside the other functionals' range for this value, so the main value is unsure. In smaller compounds of transition metals where it did so, CCSD(T) usually lay towards the others.", "ωB97M-V": 8.35, "PBE0-D3(BJ)": 8.87, "r²SCAN-D4": 9.9, "B2GP-PLYP-D3(BJ)": 9.69}, {"member": "e⁻ + FeI(CO)4 → FeI(CO)3⁺ + CO + 2 e⁻ (X = I)", "note": "The methods disagree on the spin of FeI(CO)3⁺: the triplet is lower in r²SCAN-D4, by up to 0.08 eV. The relaxed FeI(CO)3⁺ is taken as the quintet in every method. ωB97M-V lies 0.50 eV outside the other functionals' range for this value, so the main value is unsure. In smaller compounds of transition metals where it did so, CCSD(T) usually lay towards the others.", "ωB97M-V": 8.48, "PBE0-D3(BJ)": 8.99, "r²SCAN-D4": 9.96, "B2GP-PLYP-D3(BJ)": 9.91}], "agreement": {"margin": 0.05, "all methods": {"on_each_member's_sign": {"agree": 5, "disagree": 0}, "on_each_pair's_order": {"agree": 9, "disagree": 0, "too_close_to_tell": 1}}, "PBE0-D3(BJ) against ωB97M-V": {"on_each_member's_sign": {"agree": 5, "disagree": 0}, "on_each_pair's_order": {"agree": 10, "disagree": 0}, "mean_difference": 0.512, "mean_absolute_difference_as_percent_of_the_mean_size": 6.1, "mean_absolute_difference_in_changes_between_members_as_percent_of_their_mean_size": 3.0}, "r²SCAN-D4 against ωB97M-V": {"on_each_member's_sign": {"agree": 5, "disagree": 0}, "on_each_pair's_order": {"agree": 9, "disagree": 0, "too_close_to_tell": 1}, "mean_difference": 1.52, "mean_absolute_difference_as_percent_of_the_mean_size": 18.2, "mean_absolute_difference_in_changes_between_members_as_percent_of_their_mean_size": 36.0}, "B2GP-PLYP-D3(BJ) against ωB97M-V": {"on_each_member's_sign": {"agree": 5, "disagree": 0}, "on_each_pair's_order": {"agree": 10, "disagree": 0}, "mean_difference": 1.38, "mean_absolute_difference_as_percent_of_the_mean_size": 16.6, "mean_absolute_difference_in_changes_between_members_as_percent_of_their_mean_size": 78.7}}}, {"quantity": "the threshold at 0 K of dissociative attachment, with the electron on what remains, in eV", "methods_and_checks": ["A threshold is the least energy that an electron has to bring for the parts at rest, with no barrier or resonance calculated, and a negative one means that the step gives out energy. Single points in PySCF, in a triple-zeta basis with diffuse functions (quadruple zeta for CCSD(T)), on ωB97X-D3(BJ) structures, with a shared spin–orbit shift and, unless the value is vertical, zero-point energy. A member may never have been made. Each ion has the lowest form that any start reached. Other isomers weren't searched for, and may lie lower. Thresholds of attachment aren't checked against measurements."], "members": [{"member": "e⁻ + FeH(CO)4 → FeH(CO)3⁻ + CO (X = H)", "note": "The methods disagree on the spin of FeH(CO)3⁻: the singlet is lower in B2GP-PLYP-D3(BJ), by up to 0.49 eV. The relaxed FeH(CO)3⁻ is taken as the triplet in every method. The double hybrid lies 1.51 eV outside the other functionals' range for this value. Either side may be wrong, as where one determinant describes a species badly. Its own record has more doubts.", "ωB97M-V": -0.35, "PBE0-D3(BJ)": -0.32, "r²SCAN-D4": -0.27, "B2GP-PLYP-D3(BJ)": 1.24}, {"member": "e⁻ + FeF(CO)4 → FeF(CO)3⁻ + CO (X = F)", "note": "The double hybrid lies 0.96 eV outside the other functionals' range for this value. Either side may be wrong, as where one determinant describes a species badly. In ωB97M-V, FeF(CO)3⁻ is a mixture of spins (⟨S²⟩ is 2.19, against 2.00 for a pure triplet), and no energy is corrected for that.", "ωB97M-V": -1.51, "PBE0-D3(BJ)": -1.67, "r²SCAN-D4": -1.69, "B2GP-PLYP-D3(BJ)": -0.55}, {"member": "e⁻ + FeCl(CO)4 → FeCl(CO)3⁻ + CO (X = Cl)", "note": "The double hybrid lies 0.91 eV outside the other functionals' range for this value. Either side may be wrong, as where one determinant describes a species badly. In the reference determinant of B2GP-PLYP-D3(BJ), FeCl(CO)3⁻ is a mixture of spins (⟨S²⟩ is 3.06, against 2.00 for a pure triplet), which makes B2GP-PLYP-D3(BJ) less sure.", "ωB97M-V": -1.64, "PBE0-D3(BJ)": -1.7, "r²SCAN-D4": -1.72, "B2GP-PLYP-D3(BJ)": -0.73}, {"member": "e⁻ + FeBr(CO)4 → FeBr(CO)3⁻ + CO (X = Br)", "note": "The double hybrid lies 0.91 eV outside the other functionals' range for this value. Either side may be wrong, as where one determinant describes a species badly. In the reference determinant of B2GP-PLYP-D3(BJ), FeBr(CO)3⁻ is a mixture of spins (⟨S²⟩ is 3.02, against 2.00 for a pure triplet), which makes B2GP-PLYP-D3(BJ) less sure.", "ωB97M-V": -1.64, "PBE0-D3(BJ)": -1.66, "r²SCAN-D4": -1.66, "B2GP-PLYP-D3(BJ)": -0.73}, {"member": "e⁻ + FeI(CO)4 → FeI(CO)3⁻ + CO (X = I)", "note": "The methods disagree on the spin of FeI(CO)3⁻: the singlet is lower in B2GP-PLYP-D3(BJ), by up to 0.92 eV. The relaxed FeI(CO)3⁻ is taken as the triplet in every method. The double hybrid lies 0.88 eV outside the other functionals' range for this value. Either side may be wrong, as where one determinant describes a species badly. Its own record has more doubts.", "ωB97M-V": -1.64, "PBE0-D3(BJ)": -1.6, "r²SCAN-D4": -1.59, "B2GP-PLYP-D3(BJ)": -0.7}], "agreement": {"margin": 0.05, "all methods": {"on_each_member's_sign": {"agree": 4, "disagree": 1}, "on_each_pair's_order": {"agree": 4, "disagree": 1, "too_close_to_tell": 5}}, "PBE0-D3(BJ) against ωB97M-V": {"on_each_member's_sign": {"agree": 5, "disagree": 0}, "on_each_pair's_order": {"agree": 4, "disagree": 1, "too_close_to_tell": 5}, "mean_difference": -0.034, "mean_absolute_difference_as_percent_of_the_mean_size": 4.6, "mean_absolute_difference_in_changes_between_members_as_percent_of_their_mean_size": 18.1}, "r²SCAN-D4 against ωB97M-V": {"on_each_member's_sign": {"agree": 5, "disagree": 0}, "on_each_pair's_order": {"agree": 4, "disagree": 1, "too_close_to_tell": 5}, "mean_difference": -0.03, "mean_absolute_difference_as_percent_of_the_mean_size": 6.0, "mean_absolute_difference_in_changes_between_members_as_percent_of_their_mean_size": 24.0}, "B2GP-PLYP-D3(BJ) against ωB97M-V": {"on_each_member's_sign": {"agree": 4, "disagree": 1}, "on_each_pair's_order": {"agree": 7, "disagree": 0, "too_close_to_tell": 3}, "mean_difference": 1.06, "mean_absolute_difference_as_percent_of_the_mean_size": 78.3, "mean_absolute_difference_in_changes_between_members_as_percent_of_their_mean_size": 52.0}}}]}